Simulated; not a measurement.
{"formula": "K2BaZn3F12", "space_group": "R-3m", "property": "band gap", "method": {"name": "HSE06, without phonons or spin–orbit coupling", "program": "dft", "known_error": "In our tests HSE06 and r²SCAN disagreed on which magnets are half-metals, as on Co₂MnSi and Co₂FeSi, and we have no test of one spin's gap against measurement."}, "notes": ["HSE06 exaggerates a metal's splitting of the spins, and can make a half-metal of one that really has no such gap, or no moments.", "The calculation keeps the crystal's symmetry, so it could miss a gap that needs orbitals or charges to order, or atoms to pair.", "The remaining notes are on the crystal's structure and ground state.", "Without a U, r²SCAN can turn an insulating oxide or halide with moments into a metal.", "r²SCAN can give a metal moments that are too large, or that the real one lacks, and can choose the wrong order."], "caution": "The crystal's structure or ground state is in some doubt; see the notes after the results.", "values": {"band_gap_eV": 0.0, "gap_of_one_spin_eV": 8.15, "sizes_of_the_largest_moments_within_atomic_spheres_μB": {"Zn": 0.21, "F": 0.16}}, "structure": {"cell": {"a": 7.492, "c": 16.746}, "sites": [["K", "6c", 0, 0, 0.388], ["Ba", "3a", 0, 0, 0], ["Zn", "9d", 0.5, 0, 0.5], ["F", "18h", 0.1275, 0.8725, 0.1418], ["F", "18h", 0.1389, 0.8611, 0.7239]], "relaxed_in": "r²SCAN", "starting_structure": "a calculated one from the Alexandria database"}, "ground_state": {"method": "r²SCAN", "program": "dft", "energy_above_hull_meV_per_atom": 32, "band_gap_eV": 0.0, "magnetic_order": "ferromagnetic", "kind_of_order_is_decided_in_this_method": false}, "notes_on_the_results": {"notes": ["The bands touch, cross or nearly do, so any gap is under 0.05 eV.", "The band edges aren't followed once the gap has closed, so how far the bands overlap or have crossed is unknown.", "It is a half-metal in HSE06: the majority spin has a gap of 8.15 eV, with the Fermi level about 1.2 eV above the gap's lower edge.", "In r²SCAN it is a half-metal too.", "The remaining notes are on the crystal's structure and ground state.", "The magnetic order is undecided, since the lowest states are too close to rank with confidence."]}, "run_times": {"this_property": ["HSE06 single point with band energies (18 atoms, 4×4×4 k-mesh, bands at 5 k-points, spin-polarised): 3.9 min on 16 vCPUs (Intel Xeon)."]}}